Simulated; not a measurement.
{"material": "amorphous P₀.₉Er₀.₁O₂.₄ on Si", "family": "amorphous insulators on silicon, germanium and other cubic channels", "design": {"channel": "Si", "host": "P", "guest": "Er", "share": 0.1, "nitrogen": 0}, "what": "one periodic stack of amorphous P₀.₉Er₀.₁O₂.₄ and Si(001), with two interfaces", "formula": "Er4O102P32Si88", "method": "A stack is periodic, with two abrupt interfaces on Si(001), and has no native oxide, interlayer, hydrogen or fixed charge. The insulator has just enough extra anions to take the electrons of the faces' cut bonds. The insulator was melted and quenched between the faces by the learned potential PET-MAD, with every mass set to 25 u, under restraints that keep the channel whole, its back bonds free of anions, the anions apart and the film unpolarised. Then r²SCAN relaxed it for up to about eight steps at one k-point, with the channel's inner planes held, and lined up the two sides by the potentials at their atoms. The insulator's edges are medians over 6 cells of the glass alone, which PET-MAD quenched and r²SCAN relaxed. They are from PBE0 with 1/ε∞ of exact exchange, in one snapshot of PET-MAD's zero-point and 300 K vibrations. The channel's edges are HSE06's at r²SCAN's lattice, with the valence edge raised as spin–orbit coupling raises r²SCAN's. The code is our DFT code, but for the channel's lattice and spin–orbit shift and the glass's ε∞, which are VASP's.", "check_against_measurements": {"summary": "This method failed its check, against internal photoemission from one group on 12 channels and photoemission from seven groups on silicon. Between channels, a change in the insulator's conduction edge over the channel's valence edge was 0.68 eV off (root mean square), where 0.5 was allowed and predicting no change gives 0.70. A change of insulator was 0.69 eV off for electrons, against 0.64, and 0.87 for holes, against 0.92. Without silica, both were about twice as far off as predicting no change. Against internal photoemission, the conduction edges of insulators other than silica lay 0.5 eV too low on silicon, on average, and 0.5 eV too high on germanium. Barriers for holes were 0.7 eV too high on average, and Al₂O₃'s and HfO₂'s on silicon 0.9 to 2.3 eV too high. Nine of the alloy channels weren't compared, SiGe among them. The channel's gap, which the barrier for electrons subtracts, is unchecked, as are the density, the permittivity and the bonds.", "properties": {}}, "known_limit": "Where our DFT code holds a lanthanide's 4f shell in the core, it uses pslibrary's PAW files with an added f projector. That projector was set by agreement with VASP, so a repeat in VASP isn't wholly independent.", "caveats": ["The potential feels no long-range field, and it sets where the ions near the interface end up, and so the interface's dipole. Melting eight pairs again in r²SCAN moved their mean barriers by up to 0.7 eV, and the standard errors leave that out.", "A stack has a gap if r²SCAN gives it over 0.3 eV at its one k-point. The others are averaged in, and the mean is unsound if they are the majority.", "The learned potential treated Er as Y. DFT has Er with its 4f shell in the core, so the edges leave out any 4f levels.", "By our own rule, a cell is partly crystallised if its cations' strongest Bragg peak is over half a perfect crystal's. Glassy ones have 0.15 to 0.4 of it, and some lie between.", "The hybrid's gaps of these glasses can miss those of real films by about 2 eV either way. Silica's is 9.9 eV against a measured 8.9 (Afanas'ev and Stesmans, 2000)."], "this_stack": {"electron_barrier_ev": null, "hole_barrier_ev": null, "r2scan_gap_at_one_k_point_ev": 0.153}, "mean_of_all_stacks": {"electron_barrier_ev": null, "hole_barrier_ev": null, "percent_with_a_gap": 20.0}, "partly_crystallised": false, "strongest_bragg_peak_of_the_cations": 0.252, "mean_atom_of_the_channel_faces": {"bonds_to_insulator_anions": 2.188, "bonds_to_insulator_cations": 0.0, "bonds_along_the_face": 0.0, "share_with_under_four_bonds": 0.0}, "largest_force_left_ev_angstrom": 0.792, "quench_ps": 14.1, "structure_from_learned_potential": {"lattice_angstrom": [[10.88, 0.0, 0.0], [0.0, 10.88, 0.0], [0.0, 0.0, 34.129]], "sites_fractional": [["Si", 0.0455, 0.0295, 0.3911], ["Si", 0.2551, 0.2523, 0.3976], ["Si", 0.0204, 0.521, 0.4085], ["Si", 0.2319, 0.7305, 0.404], ["Si", 0.516, 0.014, 0.3962], ["Si", 0.7215, 0.2263, 0.4012], ["Si", 0.4719, 0.468, 0.3986], ["Si", 0.7543, 0.7522, 0.3972], ["Si", 0.1217, 0.382, 0.3617], ["Si", 0.3773, 0.126, 0.3569], ["Si", 0.1364, 0.8682, 0.3573], ["Si", 0.3733, 0.6244, 0.3612], ["Si", 0.6275, 0.3759, 0.3597], ["Si", 0.8758, 0.1276, 0.3607], ["Si", 0.6264, 0.8736, 0.3567], ["Si", 0.8845, 0.6227, 0.3608], ["Si", 0.9996, 0.2554, 0.3204], ["Si", 0.2541, 0.9997, 0.318], ["Si", 0.0012, 0.7497, 0.3191], ["Si", 0.2487, 0.5012, 0.3201], ["Si", 0.5035, 0.2522, 0.3186], ["Si", 0.7529, 0.0018, 0.3191], ["Si", 0.4975, 0.7473, 0.3196], ["Si", 0.7537, 0.5021, 0.3205], ["Si", 0.125, 0.125, 0.2789], ["Si", 0.375, 0.375, 0.2789], ["Si", 0.125, 0.625, 0.2789], ["Si", 0.375, 0.875, 0.2789], ["Si", 0.625, 0.125, 0.2789], ["Si", 0.875, 0.375, 0.2789], ["Si", 0.625, 0.625, 0.2789], ["Si", 0.875, 0.875, 0.2789], ["Si", 0.0, 0.0, 0.2391], ["Si", 0.25, 0.25, 0.2391], ["Si", 0.0, 0.5, 0.2391], ["Si", 0.25, 0.75, 0.2391], ["Si", 0.5, 0.0, 0.2391], ["Si", 0.75, 0.25, 0.2391], ["Si", 0.5, 0.5, 0.2391], ["Si", 0.75, 0.75, 0.2391], ["Si", 0.125, 0.375, 0.1992], ["Si", 0.375, 0.125, 0.1992], ["Si", 0.125, 0.875, 0.1992], ["Si", 0.375, 0.625, 0.1992], ["Si", 0.625, 0.375, 0.1992], ["Si", 0.875, 0.125, 0.1992], ["Si", 0.625, 0.875, 0.1992], ["Si", 0.875, 0.625, 0.1992], ["Si", 0.0, 0.25, 0.1594], ["Si", 0.25, 0.0, 0.1594], ["Si", 0.0, 0.75, 0.1594], ["Si", 0.25, 0.5, 0.1594], ["Si", 0.5, 0.25, 0.1594], ["Si", 0.75, 0.0, 0.1594], ["Si", 0.5, 0.75, 0.1594], ["Si", 0.75, 0.5, 0.1594], ["Si", 0.125, 0.125, 0.1195], ["Si", 0.375, 0.375, 0.1195], ["Si", 0.125, 0.625, 0.1195], ["Si", 0.375, 0.875, 0.1195], ["Si", 0.625, 0.125, 0.1195], ["Si", 0.875, 0.375, 0.1195], ["Si", 0.625, 0.625, 0.1195], ["Si", 0.875, 0.875, 0.1195], ["Si", 0.0031, 0.9988, 0.0819], ["Si", 0.247, 0.253, 0.0796], ["Si", 0.998, 0.4976, 0.0786], ["Si", 0.2573, 0.7478, 0.0801], ["Si", 0.4988, 0.9972, 0.0773], ["Si", 0.7534, 0.2482, 0.0794], ["Si", 0.5052, 0.4935, 0.0799], ["Si", 0.7503, 0.7486, 0.0789], ["Si", 0.1223, 0.3723, 0.038], ["Si", 0.3666, 0.126, 0.0395], ["Si", 0.1144, 0.861, 0.0454], ["Si", 0.3784, 0.6155, 0.0412], ["Si", 0.635, 0.3749, 0.0387], ["Si", 0.8768, 0.1154, 0.042], ["Si", 0.6242, 0.869, 0.0371], ["Si", 0.8785, 0.6262, 0.0383], ["Si", 0.016, 0.2183, 0.0025], ["Si", 0.2532, 0.0684, 0.9826], ["Si", 0.0071, 0.75, 0.9982], ["Si", 0.2181, 0.5327, 0.0028], ["Si", 0.5032, 0.2477, 0.0034], ["Si", 0.7888, 0.9612, 0.0027], ["Si", 0.5176, 0.7178, 0.9998], ["Si", 0.7333, 0.5244, 0.9979], ["O", 0.4376, 0.7714, 0.962], ["O", 0.7108, 0.24, 0.9327], ["O", 0.246, 0.7285, 0.8107], ["O", 0.2675, 0.923, 0.9699], ["O", 0.5004, 0.019, 0.5178], ["O", 0.8307, 0.8411, 0.4273], ["O", 0.2783, 0.4995, 0.9597], ["P", 0.1624, 0.7209, 0.5387], ["O", 0.8481, 0.0726, 0.7962], ["O", 0.732, 0.7544, 0.611], ["O", 0.4817, 0.508, 0.9224], ["P", 0.6624, 0.1216, 0.9446], ["Er", 0.4183, 0.8524, 0.4857], ["O", 0.5579, 0.266, 0.8527], ["O", 0.3846, 0.1949, 0.8061], ["O", 0.0087, 0.9807, 0.4355], ["P", 0.0815, 0.9413, 0.855], ["O", 0.7943, 0.3222, 0.5139], ["O", 0.8987, 0.2342, 0.8498], ["P", 0.0897, 0.8202, 0.6176], ["O", 0.7549, 0.0985, 0.4963], ["P", 0.8485, 0.7287, 0.5886], ["P", 0.725, 0.2291, 0.491], ["O", 0.2418, 0.3262, 0.5744], ["O", 0.5662, 0.1303, 0.9791], ["O", 0.0498, 0.6565, 0.7771], ["P", 0.8704, 0.382, 0.6967], ["O", 0.5291, 0.7384, 0.6475], ["P", 0.404, 0.1236, 0.7144], ["O", 0.0786, 0.6427, 0.8835], ["O", 0.2645, 0.0842, 0.6076], ["O", 0.3506, 0.7672, 0.7458], ["O", 0.1475, 0.8296, 0.6556], ["O", 0.2444, 0.2346, 0.4463], ["O", 0.1535, 0.7374, 0.5863], ["O", 0.522, 0.5059, 0.4425], ["P", 0.3884, 0.4316, 0.9403], ["O", 0.7987, 0.4626, 0.9581], ["Er", 0.3877, 0.2613, 0.6183], ["O", 0.9322, 0.4485, 0.8313], ["P", 0.6779, 0.4137, 0.6347], ["O", 0.0557, 0.1323, 0.6391], ["O", 0.0164, 0.3778, 0.5559], ["O", 0.1995, 0.3118, 0.6537], ["O", 0.4712, 0.9547, 0.4352], ["Er", 0.9726, 0.4563, 0.7684], ["O", 0.8798, 0.3082, 0.7339], ["P", 0.2857, 0.9005, 0.7493], ["P", 0.1252, 0.2979, 0.5534], ["O", 0.682, 0.3819, 0.7949], ["P", 0.6299, 0.9935, 0.8711], ["O", 0.0293, 0.4842, 0.9609], ["O", 0.4113, 0.1437, 0.6715], ["O", 0.0388, 0.8341, 0.8236], ["O", 0.618, 0.121, 0.4039], ["O", 0.5468, 0.7036, 0.4802], ["P", 0.3782, 0.7718, 0.7933], ["O", 0.8893, 0.8575, 0.9944], ["Er", 0.9015, 0.4944, 0.5123], ["O", 0.1506, 0.27, 0.5084], ["O", 0.3081, 0.2218, 0.7307], ["O", 0.1436, 0.1373, 0.3932], ["O", 0.1134, 0.6005, 0.5271], ["O", 0.0948, 0.1851, 0.7072], ["O", 0.3702, 0.3623, 0.4021], ["P", 0.8646, 0.9731, 0.4469], ["O", 0.3785, 0.9036, 0.9033], ["P", 0.1152, 0.7635, 0.7926], ["O", 0.9517, 0.7756, 0.6188], ["O", 0.8567, 0.8316, 0.5547], ["O", 0.355, 0.9205, 0.79], ["P", 0.2785, 0.2923, 0.486], ["O", 0.9361, 0.2749, 0.9651], ["P", 0.8667, 0.3726, 0.8611], ["O", 0.6587, 0.8641, 0.87], ["O", 0.9663, 0.3234, 0.6644], ["P", 0.1716, 0.2151, 0.7479], ["P", 0.4585, 0.1741, 0.8406], ["P", 0.9266, 0.8122, 0.5143], ["O", 0.9152, 0.5105, 0.706], ["O", 0.2364, 0.7378, 0.9293], ["O", 0.675, 0.5569, 0.6437], ["O", 0.1497, 0.1099, 0.7734], ["O", 0.6274, 0.6241, 0.9849], ["O", 0.3208, 0.3448, 0.9098], ["P", 0.6155, 0.6, 0.4612], ["P", 0.0984, 0.7368, 0.913], ["O", 0.5474, 0.3653, 0.6383], ["O", 0.1372, 0.3453, 0.759], ["O", 0.3144, 0.1475, 0.9468], ["O", 0.2836, 0.7871, 0.4427], ["O", 0.8929, 0.9288, 0.4921], ["O", 0.1482, 0.8622, 0.7586], ["P", 0.9273, 0.4074, 0.9474], ["O", 0.7561, 0.023, 0.9592], ["O", 0.6736, 0.653, 0.4216], ["O", 0.8764, 0.6076, 0.5717], ["O", 0.8972, 0.6974, 0.4939], ["O", 0.2858, 0.7682, 0.5283], ["O", 0.0667, 0.8285, 0.5245], ["O", 0.1108, 0.1106, 0.9865], ["O", 0.7088, 0.5364, 0.4852], ["O", 0.0732, 0.9525, 0.5956], ["O", 0.7469, 0.0812, 0.865], ["P", 0.277, 0.2062, 0.9063], ["O", 0.3582, 0.1858, 0.5051], ["O", 0.0139, 0.7454, 0.9485], ["O", 0.4339, 0.3434, 0.9737], ["O", 0.733, 0.3996, 0.8681], ["O", 0.3002, 0.9891, 0.7166], ["O", 0.7437, 0.3698, 0.6769], ["O", 0.5306, 0.0421, 0.8415], ["O", 0.1968, 0.9949, 0.8435], ["P", 0.1305, 0.0826, 0.6025], ["O", 0.4887, 0.1973, 0.566], ["P", 0.5996, 0.6641, 0.6199], ["P", 0.8605, 0.1, 0.8373], ["P", 0.0874, 0.2475, 0.6665], ["O", 0.5048, 0.0887, 0.7396], ["O", 0.4839, 0.7156, 0.8107], ["O", 0.0804, 0.8741, 0.8956], ["P", 0.337, 0.8403, 0.9382], ["O", 0.7562, 0.3757, 0.6023], ["O", 0.562, 0.6192, 0.5811], ["O", 0.7384, 0.274, 0.4461], ["O", 0.3762, 0.1502, 0.879], ["O", 0.1241, 0.6292, 0.4121], ["O", 0.9674, 0.4732, 0.4485], ["O", 0.1335, 0.653, 0.0026], ["O", 0.3253, 0.4167, 0.4881], ["O", 0.5772, 0.24, 0.4989], ["O", 0.9324, 0.3879, 0.902], ["P", 0.6098, 0.4115, 0.8306], ["O", 0.587, 0.0478, 0.9125], ["P", 0.4885, 0.1544, 0.5243], ["O", 0.0815, 0.1576, 0.567], ["O", 0.9623, 0.02, 0.8599], ["O", 0.1476, 0.195, 0.8965]]}, "structure_after_r2scan": {"lattice_angstrom": [[10.88, 0.0, 0.0], [0.0, 10.88, 0.0], [0.0, 0.0, 34.129]], "sites_fractional": [["Si", 0.0325, 0.0413, 0.3961], ["Si", 0.2603, 0.2424, 0.3977], ["Si", 0.0194, 0.5158, 0.4049], ["Si", 0.2266, 0.7295, 0.4024], ["Si", 0.5121, 0.0123, 0.3972], ["Si", 0.7097, 0.2311, 0.4], ["Si", 0.4612, 0.4715, 0.3969], ["Si", 0.7564, 0.7483, 0.3953], ["Si", 0.1219, 0.3781, 0.3593], ["Si", 0.3752, 0.1194, 0.3543], ["Si", 0.1243, 0.8759, 0.361], ["Si", 0.3685, 0.6285, 0.3594], ["Si", 0.6196, 0.379, 0.3588], ["Si", 0.8692, 0.1326, 0.361], ["Si", 0.6262, 0.8737, 0.3569], ["Si", 0.8819, 0.6181, 0.3584], ["Si", 0.9969, 0.2526, 0.3199], ["Si", 0.2464, 0.9945, 0.3183], ["Si", 0.001, 0.7512, 0.3197], ["Si", 0.2483, 0.5006, 0.3194], ["Si", 0.5008, 0.2505, 0.3182], ["Si", 0.7519, 0.0023, 0.3194], ["Si", 0.4979, 0.7486, 0.3193], ["Si", 0.7503, 0.4994, 0.3194], ["Si", 0.125, 0.125, 0.2789], ["Si", 0.375, 0.375, 0.2789], ["Si", 0.125, 0.625, 0.2789], ["Si", 0.375, 0.875, 0.2789], ["Si", 0.625, 0.125, 0.2789], ["Si", 0.875, 0.375, 0.2789], ["Si", 0.625, 0.625, 0.2789], ["Si", 0.875, 0.875, 0.2789], ["Si", 0.0, 0.0, 0.2391], ["Si", 0.25, 0.25, 0.2391], ["Si", 0.0, 0.5, 0.2391], ["Si", 0.25, 0.75, 0.2391], ["Si", 0.5, 0.0, 0.2391], ["Si", 0.75, 0.25, 0.2391], ["Si", 0.5, 0.5, 0.2391], ["Si", 0.75, 0.75, 0.2391], ["Si", 0.125, 0.375, 0.1992], ["Si", 0.375, 0.125, 0.1992], ["Si", 0.125, 0.875, 0.1992], ["Si", 0.375, 0.625, 0.1992], ["Si", 0.625, 0.375, 0.1992], ["Si", 0.875, 0.125, 0.1992], ["Si", 0.625, 0.875, 0.1992], ["Si", 0.875, 0.625, 0.1992], ["Si", 0.0, 0.25, 0.1594], ["Si", 0.25, 0.0, 0.1594], ["Si", 0.0, 0.75, 0.1594], ["Si", 0.25, 0.5, 0.1594], ["Si", 0.5, 0.25, 0.1594], ["Si", 0.75, 0.0, 0.1594], ["Si", 0.5, 0.75, 0.1594], ["Si", 0.75, 0.5, 0.1594], ["Si", 0.125, 0.125, 0.1195], ["Si", 0.375, 0.375, 0.1195], ["Si", 0.125, 0.625, 0.1195], ["Si", 0.375, 0.875, 0.1195], ["Si", 0.625, 0.125, 0.1195], ["Si", 0.875, 0.375, 0.1195], ["Si", 0.625, 0.625, 0.1195], ["Si", 0.875, 0.875, 0.1195], ["Si", 0.9994, 0.0033, 0.0815], ["Si", 0.2477, 0.2535, 0.0795], ["Si", 0.9957, 0.5002, 0.0794], ["Si", 0.2579, 0.7487, 0.0794], ["Si", 0.4972, 0.0007, 0.0773], ["Si", 0.7532, 0.2485, 0.0795], ["Si", 0.5009, 0.4969, 0.0797], ["Si", 0.7491, 0.7515, 0.0793], ["Si", 0.1192, 0.3742, 0.0398], ["Si", 0.3694, 0.1325, 0.0379], ["Si", 0.1115, 0.8633, 0.0463], ["Si", 0.3746, 0.6162, 0.039], ["Si", 0.6333, 0.3773, 0.0401], ["Si", 0.8728, 0.1169, 0.0403], ["Si", 0.6219, 0.8724, 0.0379], ["Si", 0.8793, 0.6319, 0.0393], ["Si", 0.017, 0.2224, 0.0034], ["Si", 0.2577, 0.0833, 0.9801], ["Si", 0.0078, 0.7566, 0.9977], ["Si", 0.2081, 0.5319, 0.003], ["Si", 0.505, 0.2553, 0.002], ["Si", 0.783, 0.9609, 0.0017], ["Si", 0.5157, 0.725, 0.0001], ["Si", 0.7283, 0.5309, 0.0018], ["O", 0.4444, 0.7929, 0.9628], ["O", 0.7282, 0.2365, 0.9314], ["O", 0.2253, 0.7048, 0.8012], ["O", 0.2668, 0.9363, 0.9689], ["O", 0.5324, 0.971, 0.5225], ["O", 0.8491, 0.8323, 0.4209], ["O", 0.2533, 0.4812, 0.9594], ["P", 0.1425, 0.7297, 0.5315], ["O", 0.8909, 0.153, 0.8004], ["O", 0.708, 0.7197, 0.6036], ["O", 0.4614, 0.5484, 0.9315], ["P", 0.6638, 0.1239, 0.9414], ["Er", 0.4146, 0.8443, 0.4847], ["O", 0.5717, 0.2599, 0.8417], ["O", 0.381, 0.1989, 0.8006], ["O", 0.9801, 0.0026, 0.4397], ["P", 0.0758, 0.9315, 0.8501], ["O", 0.7797, 0.3287, 0.5136], ["O", 0.8972, 0.2152, 0.8724], ["P", 0.0597, 0.8108, 0.6114], ["O", 0.822, 0.1202, 0.4854], ["P", 0.828, 0.7022, 0.5826], ["P", 0.7381, 0.2272, 0.4881], ["O", 0.2341, 0.297, 0.5673], ["O", 0.5605, 0.1436, 0.9732], ["O", 0.0128, 0.6292, 0.7792], ["P", 0.841, 0.3467, 0.6934], ["O", 0.5036, 0.703, 0.6386], ["P", 0.3741, 0.0921, 0.7068], ["O", 0.0868, 0.6356, 0.8878], ["O", 0.2336, 0.0643, 0.602], ["O", 0.3097, 0.7656, 0.7356], ["O", 0.1188, 0.8201, 0.6491], ["O", 0.3038, 0.1934, 0.4423], ["O", 0.1249, 0.7344, 0.5789], ["O", 0.5085, 0.5124, 0.4405], ["P", 0.3822, 0.4473, 0.9428], ["O", 0.7849, 0.4597, 0.9622], ["Er", 0.3687, 0.232, 0.6123], ["O", 0.9488, 0.408, 0.8341], ["P", 0.6552, 0.3811, 0.6281], ["O", 0.0222, 0.1305, 0.6282], ["O", 0.0297, 0.3597, 0.5351], ["O", 0.1806, 0.2917, 0.6475], ["O", 0.467, 0.9582, 0.437], ["Er", 0.9133, 0.3817, 0.7705], ["O", 0.846, 0.25, 0.7247], ["P", 0.2298, 0.9026, 0.743], ["P", 0.1285, 0.2695, 0.541], ["O", 0.7209, 0.3776, 0.7936], ["P", 0.6225, 0.9947, 0.8655], ["O", 0.0097, 0.5017, 0.9685], ["O", 0.3889, 0.1202, 0.6646], ["O", 0.0354, 0.8211, 0.8214], ["O", 0.6024, 0.1295, 0.4023], ["O", 0.5459, 0.7025, 0.4801], ["P", 0.3473, 0.7643, 0.7803], ["O", 0.8849, 0.8584, 0.9935], ["Er", 0.8984, 0.4866, 0.5051], ["O", 0.1773, 0.2226, 0.4997], ["O", 0.2802, 0.1947, 0.7242], ["O", 0.1339, 0.1477, 0.3998], ["O", 0.1082, 0.6068, 0.5175], ["O", 0.0713, 0.1541, 0.6975], ["O", 0.3556, 0.3681, 0.4004], ["P", 0.8353, 0.9706, 0.4444], ["O", 0.3795, 0.9195, 0.9032], ["P", 0.0887, 0.7357, 0.7878], ["O", 0.9251, 0.7567, 0.6133], ["O", 0.8307, 0.806, 0.5493], ["O", 0.3079, 0.9105, 0.7824], ["P", 0.3163, 0.2392, 0.4845], ["O", 0.9397, 0.2827, 0.966], ["P", 0.876, 0.3607, 0.8674], ["O", 0.6429, 0.8644, 0.8682], ["O", 0.9501, 0.3171, 0.6611], ["P", 0.1444, 0.1733, 0.7387], ["P", 0.4583, 0.1766, 0.8341], ["P", 0.8994, 0.799, 0.5084], ["O", 0.8748, 0.4681, 0.712], ["O", 0.2448, 0.7471, 0.9297], ["O", 0.653, 0.5246, 0.6361], ["O", 0.1376, 0.049, 0.7592], ["O", 0.6275, 0.6319, 0.9867], ["O", 0.3504, 0.359, 0.9076], ["P", 0.6095, 0.5997, 0.4587], ["P", 0.107, 0.7402, 0.9132], ["O", 0.5242, 0.3347, 0.6321], ["O", 0.0934, 0.2844, 0.7579], ["O", 0.3151, 0.1607, 0.9429], ["O", 0.2854, 0.7793, 0.4411], ["O", 0.8409, 0.9088, 0.4885], ["O", 0.1032, 0.8296, 0.7511], ["P", 0.918, 0.4174, 0.9524], ["O", 0.7417, 0.0151, 0.9578], ["O", 0.664, 0.6577, 0.4193], ["O", 0.8669, 0.5838, 0.5656], ["O", 0.886, 0.6827, 0.4873], ["O", 0.2617, 0.792, 0.524], ["O", 0.0379, 0.8305, 0.5175], ["O", 0.114, 0.1209, 0.9851], ["O", 0.704, 0.5297, 0.4799], ["O", 0.0349, 0.9423, 0.5897], ["O", 0.7385, 0.0711, 0.8504], ["P", 0.2881, 0.2273, 0.9026], ["O", 0.3806, 0.1224, 0.5038], ["O", 0.0228, 0.7629, 0.9485], ["O", 0.4365, 0.3595, 0.9751], ["O", 0.7386, 0.39, 0.8668], ["O", 0.2687, 0.9693, 0.7054], ["O", 0.7194, 0.3418, 0.6707], ["O", 0.5187, 0.0409, 0.8372], ["O", 0.1766, 0.0086, 0.8385], ["P", 0.1009, 0.0692, 0.5943], ["O", 0.4916, 0.1579, 0.5667], ["P", 0.5766, 0.6292, 0.6116], ["P", 0.871, 0.1124, 0.8407], ["P", 0.0645, 0.2324, 0.659], ["O", 0.4718, 0.0571, 0.7333], ["O", 0.4612, 0.7216, 0.7965], ["O", 0.0896, 0.8706, 0.8915], ["P", 0.3412, 0.854, 0.9381], ["O", 0.7356, 0.3384, 0.5969], ["O", 0.5406, 0.5808, 0.5731], ["O", 0.7198, 0.2822, 0.4449], ["O", 0.3845, 0.1687, 0.8748], ["O", 0.1224, 0.6235, 0.41], ["O", 0.9632, 0.4615, 0.4436], ["O", 0.1361, 0.6605, 0.0022], ["O", 0.3709, 0.3577, 0.4929], ["O", 0.6008, 0.1858, 0.501], ["O", 0.9265, 0.4125, 0.9067], ["P", 0.6338, 0.4039, 0.8274], ["O", 0.5931, 0.0629, 0.9059], ["P", 0.5098, 0.1057, 0.5267], ["O", 0.0638, 0.1404, 0.5564], ["O", 0.9459, 0.9973, 0.8557], ["O", 0.1592, 0.2312, 0.8921]]}, "definitions": "The barrier for holes is the channel's valence edge less the insulator's, and that for electrons is the insulator's conduction edge less the channel's. By our own rule, the glass's valence edge passes over one filled level for every 20 anions, which in oxides usually puts it 0.2 to 0.7 eV under the highest, and with nitrogen can put it further. Its conduction edge passes over up to as many empty levels that are spread over fewer than ten atoms.", "notes_on_the_results": {"why_null": "Most of this design's stacks have no gap, so charge can cross their interfaces and pin the line-up. The mean barriers are left null, as are those of each stack with no gap."}, "run_times": ["r²SCAN and HSE06 on the channel's crystal in our DFT code (8 atoms): 26 s on 16 vCPUs (Intel Xeon).", "melt, quench and vibrations of the glass with PET-MAD, 6 runs (109 atoms): 1,212 to 2,873 s each on 4 vCPUs (AMD EPYC, Intel Xeon).", "r²SCAN relaxation of the glass in our DFT code, 6 runs (109 atoms): 379 to 1,622 s each on 16 vCPUs (AMD EPYC, Intel Xeon).", "levels of the glass in our DFT code, once with HSE06 and twice with dielectric-dependent PBE0, 6 runs (109 atoms): 255 to 710 s each on 16 vCPUs (AMD EPYC, Intel Xeon).", "melt and quench of the insulator on the channel with PET-MAD, 10 runs (226 atoms): 521 to 1,642 s each on 16 vCPUs (AMD EPYC, Intel Xeon).", "r²SCAN relaxation of the stack in our DFT code, 10 runs (226 atoms): 182 to 463 s each on 16 vCPUs (AMD EPYC, Intel Xeon)."]}